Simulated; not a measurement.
{"formula": "RbGaUBr6", "space_group": "P-31c", "property": "orbital make-up of the electronic states", "method": {"name": "r²SCAN+U (U = 1 eV on uranium), with Löwdin's projections of the states", "program": "dft", "known_error": "We haven't tested it with a U on an f shell, and without a U another choice of orbitals often changes a share by 10 to 60% of itself, and typically moves a centre by 0.1 eV, or by 0.3 for an early metal's d and 0.7 for a metal's p."}, "notes": ["The DFT code projects the states on free atoms' orbitals, made orthogonal by Löwdin's method, and our own script averages over energy, so counts and shares are approximate.", "A shell's centre is the mean energy of the middle 80% of its filled states, over all its element's atoms, and its marks are the means around their 10% and 90% points. Its count includes its share of the bonds, so a formally empty shell has one too.", "Energies are from the valence-band top, and states are counted down to −12 eV, or −17 for Rb 4p, Ga 4s, Ga 4p, U 6d and Br 4p. A shell may have gaps between its marks, so its centre is a mean and needn't be a level. Weight in a distant band can pull a mark far out, and the centre too.", "The U lowers the filled states of the shell that it acts on and raises the empty ones, so these figures depend on its size.", "In reality the 5f states of U are much changed by spin–orbit coupling and by correlation, which are left out, so their figures are only a rough guide.", "The shares of the highest filled and the lowest empty state are means over any states that are degenerate with them. Those within 0.3 eV can differ, since a flatter band nearby can outweigh that state.", "The rest of the states lies in shells that aren't named, such as most elements' outer s, or in no orbital, as between the atoms. Most metals' empty p shells aren't projected on, so their neighbours' counts and shares take in part of that weight.", "The d shell of U is wide enough to take in part of the neighbours' states, so its weight in the filled states can be too high.", "These states are calculated without spin–orbit coupling, which would split Br 4p and Rb 4p.", "The remaining notes are on the crystal's structure and ground state.", "The ground state's moments on uranium are the spins alone, without the orbital moments that spin–orbit coupling brings. The real moments on uranium, and their order, may be quite different, or they may vanish.", "In our tests on UO₂, CeO₂ and CeF₃, the gap in r²SCAN+U was about 1 to 3 eV too narrow (against the measured gaps in Chen and Kaltsoyannis, J. Phys. Chem. C 126, 11426, 2022; Lukens et al., Chemical Science, 2023; and Itoh et al., Journal of Luminescence, 2009).", "With spin–orbit coupling a gap in r²SCAN+U is usually too narrow, so it needn't be nearer the real one than the gap without.", "r²SCAN+U can choose the wrong magnetic order, or give one to a crystal that really has none."], "caution": "The crystal's structure or ground state is in some doubt; see the notes after the results.", "structure": {"cell": {"a": 7.764, "c": 14.138}, "sites": [["Rb", "2b", 0, 0, 0], ["Ga", "2c", "1/3", "2/3", 0.25], ["U", "2d", "2/3", "1/3", 0.25], ["Br", "12i", 0.029, 0.3849, 0.6354]], "relaxed_in": "r²SCAN+U (U = 1 eV on uranium)", "starting_structure": "a calculated one from the Alexandria database"}, "values": {"filled_shells": {"Rb 4p": {"electrons_per_atom": 6.0, "centre_eV": -10.16, "lower_mark_eV": -10.2, "upper_mark_eV": -10.1}, "Ga 4s": {"electrons_per_atom": 2.0, "centre_eV": -2.76, "lower_mark_eV": -4.6, "upper_mark_eV": -0.2}, "Ga 4p": {"electrons_per_atom": 0.9, "centre_eV": null, "lower_mark_eV": null, "upper_mark_eV": -1.8}, "U 6d": {"electrons_per_atom": 2.2, "centre_eV": null, "lower_mark_eV": null, "upper_mark_eV": -1.9}, "U 5f": {"electrons_per_atom": 2.8, "centre_eV": -0.98, "lower_mark_eV": -2.1, "upper_mark_eV": -0.3}, "Br 4p": {"electrons_per_atom": 5.3, "centre_eV": -2.13, "lower_mark_eV": -3.2, "upper_mark_eV": -1.3}}, "shares_within_0.3_eV_of_the_valence_band_top_percent": {"Br 4p": 45, "Ga 4s": 32, "U 5f": 18, "U 6d": 3, "the rest": 2}, "shares_within_0.3_eV_of_the_conduction_band_bottom_percent": {"U 5f": 85, "Br 4p": 13, "the rest": 2}, "shares_of_the_highest_filled_state_percent": {"Br 4p": 42, "U 5f": 32, "Ga 4s": 21, "U 6d": 3, "the rest": 2}, "shares_of_the_lowest_empty_state_percent": {"U 5f": 87, "Br 4p": 11, "the rest": 2}, "other_spins_edge_below_the_valence_band_top_eV": 0.26, "other_spins_edge_above_the_conduction_band_bottom_eV": 0.99, "top_and_bottom_have_opposite_spins": false}, "ground_state": {"method": "r²SCAN+U", "program": "dft", "energy_above_hull_meV_per_atom": 107, "magnetic_order": "ferromagnetic", "kind_of_order_is_decided_in_this_method": false}, "notes_on_the_results": {"notes": ["Part of Ga 4p lies far down, among the s bands, which pull its lower mark down to −14.2 eV, and can pull its centre too, which comes out at −4.12 eV, so neither is given as a value.", "Part of U 6d lies far down, among the s bands, which pull its lower mark down to −14.4 eV, and can pull its centre too, which comes out at −4.37 eV, so neither is given as a value.", "The highest energy at which Rb 4p holds most of the states is −10.14 eV, and the next band begins 5.55 eV above that.", "The remaining notes are on the crystal's structure and ground state.", "The magnetic order is undecided, since the lowest states are too close to rank with confidence. The spins lie 7.8 Å or more apart and hardly couple, so they would be paramagnetic at all but the lowest temperatures.", "The electrons with a U may settle in several states, and this is the lowest that a search found in this cell."]}, "run_times": {"this_property": ["r²SCAN+U single point with density of states (18 atoms, 48 k-points, 324-point k-mesh for the density of states, spin-polarised): 72 s on 16 vCPUs (Intel Xeon)."]}}